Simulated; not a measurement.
{"material": "amorphous La₀.₈Al₀.₂O₁.₂₉N₀.₁₄ on 4H-SiC", "family": "amorphous insulators on GaN and silicon carbide", "design": {"channel": "4H-SiC", "host": "La", "guest": "Al", "share": 0.2, "nitrogen": 0.1}, "what": "one periodic stack of amorphous La₀.₈Al₀.₂O₁.₂₉N₀.₁₄ and 4H-SiC(0001), with two interfaces", "formula": "Al7La29C120H24N6O57Si120", "method": "Quenched from the melt with the learned potential PET-MAD, and partly relaxed in r²SCAN with the channel's inner planes held. The barriers use this stack's line-up, HSE06 edges for the channel, and dielectric-dependent PBE0 edges for the vibrating glass. The channel is two mirrored halves, whose backs are capped with hydrogen and face each other across a gap.", "check_against_measurements": {"summary": "Barriers for holes were compared with 18 photoemission values from three groups, mostly of simple oxides on GaN. A change of insulator within one group's values was 0.63 eV off, against 1.03 eV for predicting no change, but among the metal oxides alone it was hardly better than predicting no change. Barriers for electrons failed the same check (1.6 eV off, no better than no change), and oxynitrides, the interface's own dipole and the other properties are unchecked.", "properties": {"barrier for holes": {"bar": "missed, with an error in a change of 0.63 eV, where 0.5 was allowed and predicting no change gives 1.03", "least_change_taken_as_resolved": "0.65 eV"}}, "failed": {"barrier for electrons": "an error in a change of 1.63 eV, against a bar of 0.50 and 1.60 for predicting no change"}}, "known_limit": "Against 12 measured cases on GaN and SiC, ten of this method's conduction edges were within about 0.8 eV, as often high as low. MgO's was about 3 eV too low, and that of an oxide of Al and Ti 1.5 eV too high. So a change in the barrier for electrons between insulators was no better than predicting none.", "caveats": ["By our own rule, a cell is partly crystallised if its cations' strongest Bragg peak is over half a perfect crystal's. Glassy ones have 0.15 to 0.4 of it, and some lie between.", "The hybrid's gaps of these glasses can miss those of real films by about 2 eV either way. Silica's is 9.9 eV against a measured 8.9 (Afanas'ev and Stesmans, 2000), and MgO's barriers on GaN are 2.3 eV for holes and 0.1 for electrons, against a measured 1.2 and 2.8 (Supardan and colleagues, 2019)."], "quench_ps": 13.8, "partly_crystallised": false, "strongest_bragg_peak_of_the_cations": 0.291, "barriers_ev": {"electrons": 0.391, "holes": 0.642}, "r2scan_gap_at_one_k_point_ev": 1.147, "largest_force_left_ev_angstrom": 0.23, "structure_from_learned_potential": {"lattice_angstrom": [[9.228, 5.328, 0.0], [-9.228, 5.328, 0.0], [0.0, 0.0, 46.125]], "sites_fractional": [["Si", 0.9989, 0.4979, 0.5953], ["Si", 0.1665, 0.8359, 0.5951], ["Si", 0.9986, 0.0026, 0.5955], ["Si", 0.1657, 0.3334, 0.5919], ["Si", 0.3309, 0.6663, 0.5956], ["Si", 0.3315, 0.1696, 0.5952], ["Si", 0.4995, 0.5008, 0.593], ["Si", 0.6646, 0.8326, 0.5956], ["Si", 0.4943, 0.0007, 0.5951], ["Si", 0.6665, 0.3334, 0.5948], ["Si", 0.8345, 0.668, 0.5924], ["Si", 0.8333, 0.1656, 0.5947], ["C", 0.1651, 0.6668, 0.5813], ["C", 0.3307, 0.0021, 0.5806], ["C", 0.1649, 0.1661, 0.5803], ["C", 0.3333, 0.5015, 0.5805], ["C", 0.4979, 0.8337, 0.5816], ["C", 0.4997, 0.3336, 0.5806], ["C", 0.6661, 0.668, 0.5799], ["C", 0.8314, 0.9988, 0.5809], ["C", 0.6657, 0.1665, 0.5815], ["C", 0.8335, 0.499, 0.5804], ["C", 0.0005, 0.8363, 0.5809], ["C", 0.9981, 0.3328, 0.5802], ["Si", 0.1665, 0.667, 0.5402], ["Si", 0.3328, 0.0002, 0.5399], ["Si", 0.1662, 0.1664, 0.5395], ["Si", 0.3331, 0.5003, 0.5394], ["Si", 0.4996, 0.8335, 0.5403], ["Si", 0.5001, 0.333, 0.5397], ["Si", 0.6665, 0.6672, 0.5394], ["Si", 0.8328, 0.9995, 0.54], ["Si", 0.6664, 0.1666, 0.5401], ["Si", 0.8334, 0.4995, 0.5396], ["Si", 0.0004, 0.8342, 0.5398], ["Si", 0.9998, 0.3332, 0.5394], ["C", 0.1667, 0.5, 0.526], ["C", 0.3333, 0.8333, 0.526], ["C", 0.1667, 1.0, 0.526], ["C", 0.3333, 0.3333, 0.526], ["C", 0.5, 0.6667, 0.526], ["C", 0.5, 0.1667, 0.526], ["C", 0.6667, 0.5, 0.526], ["C", 0.8333, 0.8333, 0.526], ["C", 0.6667, 1.0, 0.526], ["C", 0.8333, 0.3333, 0.526], ["C", 0.0, 0.6667, 0.526], ["C", 0.0, 0.1667, 0.526], ["Si", 0.1667, 0.5, 0.485], ["Si", 0.3333, 0.8333, 0.485], ["Si", 0.1667, 1.0, 0.485], ["Si", 0.3333, 0.3333, 0.485], ["Si", 0.5, 0.6667, 0.485], ["Si", 0.5, 0.1667, 0.485], ["Si", 0.6667, 0.5, 0.485], ["Si", 0.8333, 0.8333, 0.485], ["Si", 0.6667, 1.0, 0.485], ["Si", 0.8333, 0.3333, 0.485], ["Si", 0.0, 0.6667, 0.485], ["Si", 0.0, 0.1667, 0.485], ["C", 0.1667, 0.6667, 0.4713], ["C", 0.3333, 0.0, 0.4713], ["C", 0.1667, 0.1667, 0.4713], ["C", 0.3333, 0.5, 0.4713], ["C", 0.5, 0.8333, 0.4713], ["C", 0.5, 0.3333, 0.4713], ["C", 0.6667, 0.6667, 0.4713], ["C", 0.8333, 0.0, 0.4713], ["C", 0.6667, 0.1667, 0.4713], ["C", 0.8333, 0.5, 0.4713], ["C", 0.0, 0.8333, 0.4713], ["C", 0.0, 0.3333, 0.4713], ["Si", 0.1667, 0.6667, 0.4304], ["Si", 0.3333, 0.0, 0.4304], ["Si", 0.1667, 0.1667, 0.4304], ["Si", 0.3333, 0.5, 0.4304], ["Si", 0.5, 0.8333, 0.4304], ["Si", 0.5, 0.3333, 0.4304], ["Si", 0.6667, 0.6667, 0.4304], ["Si", 0.8333, 0.0, 0.4304], ["Si", 0.6667, 0.1667, 0.4304], ["Si", 0.8333, 0.5, 0.4304], ["Si", 0.0, 0.8333, 0.4304], ["Si", 0.0, 0.3333, 0.4304], ["C", 1.0, 0.5, 0.4168], ["C", 0.1667, 0.8333, 0.4168], ["C", 0.0, 0.0, 0.4168], ["C", 0.1667, 0.3333, 0.4168], ["C", 0.3333, 0.6667, 0.4168], ["C", 0.3333, 0.1667, 0.4168], ["C", 0.5, 0.5, 0.4168], ["C", 0.6667, 0.8333, 0.4168], ["C", 0.5, 1.0, 0.4168], ["C", 0.6667, 0.3333, 0.4168], ["C", 0.8333, 0.6667, 0.4168], ["C", 0.8333, 0.1667, 0.4168], ["Si", 1.0, 0.5, 0.3758], ["Si", 0.1667, 0.8333, 0.3758], ["Si", 0.0, 0.0, 0.3758], ["Si", 0.1667, 0.3333, 0.3758], ["Si", 0.3333, 0.6667, 0.3758], ["Si", 0.3333, 0.1667, 0.3758], ["Si", 0.5, 0.5, 0.3758], ["Si", 0.6667, 0.8333, 0.3758], ["Si", 0.5, 1.0, 0.3758], ["Si", 0.6667, 0.3333, 0.3758], ["Si", 0.8333, 0.6667, 0.3758], ["Si", 0.8333, 0.1667, 0.3758], ["C", 0.1667, 0.6667, 0.3621], ["C", 0.3333, 0.0, 0.3621], ["C", 0.1667, 0.1667, 0.3621], ["C", 0.3333, 0.5, 0.3621], ["C", 0.5, 0.8333, 0.3621], ["C", 0.5, 0.3333, 0.3621], ["C", 0.6667, 0.6667, 0.3621], ["C", 0.8333, 0.0, 0.3621], ["C", 0.6667, 0.1667, 0.3621], ["C", 0.8333, 0.5, 0.3621], ["C", 0.0, 0.8333, 0.3621], ["C", 0.0, 0.3333, 0.3621], ["H", 0.1667, 0.6667, 0.3389], ["H", 0.3333, 0.0, 0.3389], ["H", 0.1667, 0.1667, 0.3389], ["H", 0.3333, 0.5, 0.3389], ["H", 0.5, 0.8333, 0.3389], ["H", 0.5, 0.3333, 0.3389], ["H", 0.6667, 0.6667, 0.3389], ["H", 0.8333, 0.0, 0.3389], ["H", 0.6667, 0.1667, 0.3389], ["H", 0.8333, 0.5, 0.3389], ["H", 0.0, 0.8333, 0.3389], ["H", 0.0, 0.3333, 0.3389], ["Si", 0.0029, 0.5035, 0.0025], ["Si", 0.1751, 0.8393, 0.9998], ["Si", 0.0018, 0.0027, 0.0017], ["Si", 0.1629, 0.3346, 0.0004], ["Si", 0.3349, 0.6664, 0.999], ["Si", 0.3323, 0.1726, 0.9995], ["Si", 0.5043, 0.5016, 0.9993], ["Si", 0.6685, 0.8295, 0.999], ["Si", 0.5027, 0.0035, 0.9991], ["Si", 0.668, 0.3337, 0.9973], ["Si", 0.8368, 0.6688, 0.0009], ["Si", 0.8334, 0.1662, 0.9962], ["C", 0.1718, 0.6708, 0.0141], ["C", 0.3374, 0.0062, 0.0131], ["C", 0.1662, 0.1689, 0.0143], ["C", 0.3358, 0.5011, 0.0128], ["C", 0.502, 0.834, 0.0121], ["C", 0.503, 0.3351, 0.0126], ["C", 0.6692, 0.6664, 0.0138], ["C", 0.8329, 0.0003, 0.0125], ["C", 0.6699, 0.169, 0.0119], ["C", 0.8326, 0.5001, 0.0132], ["C", 0.0043, 0.8361, 0.0137], ["C", 0.9961, 0.3327, 0.0139], ["Si", 0.1683, 0.6677, 0.0548], ["Si", 0.3343, 0.0013, 0.0543], ["Si", 0.1666, 0.1669, 0.0549], ["Si", 0.3339, 0.5004, 0.0542], ["Si", 0.5002, 0.8334, 0.0539], ["Si", 0.5008, 0.3336, 0.0541], ["Si", 0.6668, 0.6665, 0.0547], ["Si", 0.8329, 0.0006, 0.0541], ["Si", 0.6678, 0.1676, 0.0536], ["Si", 0.8322, 0.4993, 0.0546], ["Si", 0.001, 0.8339, 0.0548], ["Si", 0.9985, 0.3323, 0.0545], ["C", 0.1667, 0.5, 0.0681], ["C", 0.3333, 0.8333, 0.0681], ["C", 0.1667, 1.0, 0.0681], ["C", 0.3333, 0.3333, 0.0681], ["C", 0.5, 0.6667, 0.0681], ["C", 0.5, 0.1667, 0.0681], ["C", 0.6667, 0.5, 0.0681], ["C", 0.8333, 0.8333, 0.0681], ["C", 0.6667, 1.0, 0.0681], ["C", 0.8333, 0.3333, 0.0681], ["C", 0.0, 0.6667, 0.0681], ["C", 0.0, 0.1667, 0.0681], ["Si", 0.1667, 0.5, 0.1092], ["Si", 0.3333, 0.8333, 0.1092], ["Si", 0.1667, 1.0, 0.1092], ["Si", 0.3333, 0.3333, 0.1092], ["Si", 0.5, 0.6667, 0.1092], ["Si", 0.5, 0.1667, 0.1092], ["Si", 0.6667, 0.5, 0.1092], ["Si", 0.8333, 0.8333, 0.1092], ["Si", 0.6667, 1.0, 0.1092], ["Si", 0.8333, 0.3333, 0.1092], ["Si", 0.0, 0.6667, 0.1092], ["Si", 0.0, 0.1667, 0.1092], ["C", 0.1667, 0.6667, 0.1228], ["C", 0.3333, 0.0, 0.1228], ["C", 0.1667, 0.1667, 0.1228], ["C", 0.3333, 0.5, 0.1228], ["C", 0.5, 0.8333, 0.1228], ["C", 0.5, 0.3333, 0.1228], ["C", 0.6667, 0.6667, 0.1228], ["C", 0.8333, 0.0, 0.1228], ["C", 0.6667, 0.1667, 0.1228], ["C", 0.8333, 0.5, 0.1228], ["C", 0.0, 0.8333, 0.1228], ["C", 0.0, 0.3333, 0.1228], ["Si", 0.1667, 0.6667, 0.1638], ["Si", 0.3333, 0.0, 0.1638], ["Si", 0.1667, 0.1667, 0.1638], ["Si", 0.3333, 0.5, 0.1638], ["Si", 0.5, 0.8333, 0.1638], ["Si", 0.5, 0.3333, 0.1638], ["Si", 0.6667, 0.6667, 0.1638], ["Si", 0.8333, 0.0, 0.1638], ["Si", 0.6667, 0.1667, 0.1638], ["Si", 0.8333, 0.5, 0.1638], ["Si", 0.0, 0.8333, 0.1638], ["Si", 0.0, 0.3333, 0.1638], ["C", 1.0, 0.5, 0.1773], ["C", 0.1667, 0.8333, 0.1773], ["C", 0.0, 0.0, 0.1773], ["C", 0.1667, 0.3333, 0.1773], ["C", 0.3333, 0.6667, 0.1773], ["C", 0.3333, 0.1667, 0.1773], ["C", 0.5, 0.5, 0.1773], ["C", 0.6667, 0.8333, 0.1773], ["C", 0.5, 1.0, 0.1773], ["C", 0.6667, 0.3333, 0.1773], ["C", 0.8333, 0.6667, 0.1773], ["C", 0.8333, 0.1667, 0.1773], ["Si", 1.0, 0.5, 0.2183], ["Si", 0.1667, 0.8333, 0.2183], ["Si", 0.0, 0.0, 0.2183], ["Si", 0.1667, 0.3333, 0.2183], ["Si", 0.3333, 0.6667, 0.2183], ["Si", 0.3333, 0.1667, 0.2183], ["Si", 0.5, 0.5, 0.2183], ["Si", 0.6667, 0.8333, 0.2183], ["Si", 0.5, 1.0, 0.2183], ["Si", 0.6667, 0.3333, 0.2183], ["Si", 0.8333, 0.6667, 0.2183], ["Si", 0.8333, 0.1667, 0.2183], ["C", 0.1667, 0.6667, 0.232], ["C", 0.3333, 0.0, 0.232], ["C", 0.1667, 0.1667, 0.232], ["C", 0.3333, 0.5, 0.232], ["C", 0.5, 0.8333, 0.232], ["C", 0.5, 0.3333, 0.232], ["C", 0.6667, 0.6667, 0.232], ["C", 0.8333, 0.0, 0.232], ["C", 0.6667, 0.1667, 0.232], ["C", 0.8333, 0.5, 0.232], ["C", 0.0, 0.8333, 0.232], ["C", 0.0, 0.3333, 0.232], ["H", 0.1667, 0.6667, 0.2552], ["H", 0.3333, 0.0, 0.2552], ["H", 0.1667, 0.1667, 0.2552], ["H", 0.3333, 0.5, 0.2552], ["H", 0.5, 0.8333, 0.2552], ["H", 0.5, 0.3333, 0.2552], ["H", 0.6667, 0.6667, 0.2552], ["H", 0.8333, 0.0, 0.2552], ["H", 0.6667, 0.1667, 0.2552], ["H", 0.8333, 0.5, 0.2552], ["H", 0.0, 0.8333, 0.2552], ["H", 0.0, 0.3333, 0.2552], ["La", 0.2557, 0.9006, 0.81], ["La", 0.7669, 0.3894, 0.6967], ["O", 0.6077, 0.6743, 0.8002], ["O", 0.2192, 0.5269, 0.8463], ["O", 0.3272, 0.6554, 0.6308], ["La", 0.2587, 0.7008, 0.7321], ["O", 0.0641, 0.1533, 0.7527], ["O", 0.4875, 0.1423, 0.7964], ["O", 0.8208, 0.521, 0.7986], ["La", 0.6936, 0.6372, 0.9246], ["La", 0.6396, 0.9481, 0.9304], ["La", 0.3234, 0.5956, 0.7987], ["O", 0.4689, 0.8531, 0.8318], ["O", 0.8457, 0.9363, 0.8331], ["O", 0.3213, 0.1498, 0.7214], ["La", 0.48, 0.6489, 0.6693], ["O", 0.6946, 0.3542, 0.7431], ["La", 0.8912, 0.8381, 0.668], ["O", 0.0879, 0.9548, 0.7908], ["O", 0.2811, 0.9013, 0.7563], ["O", 0.44, 0.6124, 0.8932], ["O", 0.3252, 0.1772, 0.63], ["O", 0.9304, 0.2953, 0.8105], ["La", 0.0672, 0.1697, 0.8039], ["N", 0.0769, 0.7614, 0.8566], ["La", 0.4298, 0.1241, 0.93], ["O", 0.0688, 0.1821, 0.9111], ["O", 0.185, 0.4777, 0.7577], ["O", 0.3739, 0.789, 0.6864], ["O", 0.8251, 0.6584, 0.6278], ["O", 0.8536, 0.6867, 0.9649], ["La", 0.8689, 0.7631, 0.8021], ["O", 0.0039, 0.9986, 0.9642], ["La", 0.9725, 0.505, 0.8376], ["O", 0.1105, 0.846, 0.6902], ["Al", 0.6444, 0.406, 0.8718], ["O", 0.558, 0.1408, 0.6925], ["O", 0.8592, 0.2145, 0.6919], ["O", 0.4836, 0.0069, 0.6301], ["La", 0.3203, 0.4304, 0.9335], ["O", 0.6857, 0.5536, 0.6781], ["La", 0.3288, 0.0475, 0.6681], ["O", 0.6741, 0.3354, 0.9611], ["O", 0.0186, 0.0618, 0.6937], ["La", 0.3048, 0.7399, 0.879], ["O", 0.3193, 0.659, 0.9624], ["Al", 0.0148, 0.8432, 0.9519], ["O", 0.6682, 0.8111, 0.9636], ["La", 0.9234, 0.4163, 0.7648], ["O", 0.166, 0.8387, 0.6304], ["O", 0.4872, 0.3278, 0.8963], ["O", 0.9781, 0.8173, 0.9148], ["O", 0.6671, 0.3501, 0.6305], ["La", 0.6141, 0.7547, 0.8511], ["Al", 0.1683, 0.6731, 0.9489], ["La", 0.8297, 0.0361, 0.73], ["O", 0.5099, 0.508, 0.7526], ["O", 0.1323, 0.6524, 0.7971], ["O", 0.3256, 0.1862, 0.9642], ["N", 0.1752, 0.8392, 0.9621], ["La", 0.875, 0.3877, 0.9303], ["Al", 0.6036, 0.6965, 0.7609], ["O", 0.7411, 0.849, 0.895], ["O", 0.002, 0.5407, 0.7164], ["O", 0.7029, 0.8636, 0.6906], ["O", 0.662, 0.828, 0.631], ["La", 0.1415, 0.6621, 0.6635], ["O", 0.1649, 0.1508, 0.848], ["Al", 0.6666, 0.506, 0.6422], ["Al", 0.993, 0.6828, 0.893], ["N", 0.8034, 0.5248, 0.8945], ["O", 0.4815, 0.7589, 0.7541], ["La", 0.1088, 0.959, 0.7364], ["N", 0.1447, 0.3253, 0.9643], ["La", 0.0512, 0.2443, 0.6621], ["O", 0.3186, 0.3711, 0.8074], ["O", 0.9998, 0.0117, 0.6307], ["Al", 0.0095, 0.1604, 0.9477], ["La", 0.5601, 0.4049, 0.7958], ["O", 0.5827, 0.4979, 0.8471], ["O", 0.9996, 0.4873, 0.6304], ["La", 0.9937, 0.9842, 0.8776], ["La", 0.282, 0.3516, 0.7317], ["O", 0.0149, 0.5229, 0.967], ["N", 0.1046, 0.6148, 0.9119], ["O", 0.735, 0.1293, 0.7658], ["O", 0.5147, 0.5084, 0.9635], ["O", 0.7949, 0.8113, 0.7547], ["O", 0.4658, 0.9613, 0.9018], ["La", 0.6729, 0.1174, 0.8178], ["La", 0.3262, 0.3807, 0.8601], ["O", 0.5123, 0.5075, 0.6286], ["O", 0.8409, 0.1669, 0.6298], ["O", 0.2569, 0.4491, 0.6877], ["O", 0.6957, 0.302, 0.8493], ["La", 0.6543, 0.0254, 0.6636], ["La", 0.5126, 0.1083, 0.7444], ["N", 0.837, 0.1556, 0.9577], ["O", 0.5068, 0.0092, 0.9636]]}, "structure_after_r2scan": {"lattice_angstrom": [[9.228, 5.328, 0.0], [-9.228, 5.328, 0.0], [0.0, 0.0, 46.125]], "sites_fractional": [["Si", 0.9995, 0.4985, 0.5954], ["Si", 0.1665, 0.8353, 0.5952], ["Si", 0.9968, 0.0013, 0.5951], ["Si", 0.1666, 0.3332, 0.5855], ["Si", 0.332, 0.6663, 0.5956], ["Si", 0.3334, 0.1695, 0.5956], ["Si", 0.502, 0.499, 0.5931], ["Si", 0.6645, 0.8312, 0.5955], ["Si", 0.4945, 0.9994, 0.5953], ["Si", 0.6668, 0.3317, 0.5946], ["Si", 0.8338, 0.6658, 0.5925], ["Si", 0.8314, 0.163, 0.5948], ["C", 0.1659, 0.6665, 0.5815], ["C", 0.331, 0.0018, 0.5809], ["C", 0.1656, 0.1656, 0.5804], ["C", 0.3348, 0.5008, 0.5806], ["C", 0.498, 0.8327, 0.5816], ["C", 0.5, 0.3322, 0.5804], ["C", 0.6662, 0.6667, 0.58], ["C", 0.8308, 0.998, 0.5807], ["C", 0.6656, 0.1652, 0.5815], ["C", 0.8342, 0.4981, 0.5804], ["C", 0.9999, 0.8353, 0.5811], ["C", 0.9984, 0.332, 0.5805], ["Si", 0.1666, 0.6674, 0.5403], ["Si", 0.3333, 0.0004, 0.5401], ["Si", 0.1664, 0.1656, 0.5388], ["Si", 0.3343, 0.501, 0.5387], ["Si", 0.4995, 0.8336, 0.5404], ["Si", 0.5005, 0.3327, 0.5397], ["Si", 0.6669, 0.667, 0.5395], ["Si", 0.8319, 0.9987, 0.54], ["Si", 0.6659, 0.1658, 0.5402], ["Si", 0.8337, 0.4997, 0.5397], ["Si", 0.9998, 0.8337, 0.54], ["Si", 0.9989, 0.3329, 0.5388], ["C", 0.1667, 0.5, 0.526], ["C", 0.3333, 0.8333, 0.526], ["C", 0.1667, 1.0, 0.526], ["C", 0.3333, 0.3333, 0.526], ["C", 0.5, 0.6667, 0.526], ["C", 0.5, 0.1667, 0.526], ["C", 0.6667, 0.5, 0.526], ["C", 0.8333, 0.8333, 0.526], ["C", 0.6667, 1.0, 0.526], ["C", 0.8333, 0.3333, 0.526], ["C", 0.0, 0.6667, 0.526], ["C", 0.0, 0.1667, 0.526], ["Si", 0.1667, 0.5, 0.485], ["Si", 0.3333, 0.8333, 0.485], ["Si", 0.1667, 1.0, 0.485], ["Si", 0.3333, 0.3333, 0.485], ["Si", 0.5, 0.6667, 0.485], ["Si", 0.5, 0.1667, 0.485], ["Si", 0.6667, 0.5, 0.485], ["Si", 0.8333, 0.8333, 0.485], ["Si", 0.6667, 1.0, 0.485], ["Si", 0.8333, 0.3333, 0.485], ["Si", 0.0, 0.6667, 0.485], ["Si", 0.0, 0.1667, 0.485], ["C", 0.1667, 0.6667, 0.4713], ["C", 0.3333, 0.0, 0.4713], ["C", 0.1667, 0.1667, 0.4713], ["C", 0.3333, 0.5, 0.4713], ["C", 0.5, 0.8333, 0.4713], ["C", 0.5, 0.3333, 0.4713], ["C", 0.6667, 0.6667, 0.4713], ["C", 0.8333, 0.0, 0.4713], ["C", 0.6667, 0.1667, 0.4713], ["C", 0.8333, 0.5, 0.4713], ["C", 0.0, 0.8333, 0.4713], ["C", 0.0, 0.3333, 0.4713], ["Si", 0.1667, 0.6667, 0.4304], ["Si", 0.3333, 0.0, 0.4304], ["Si", 0.1667, 0.1667, 0.4304], ["Si", 0.3333, 0.5, 0.4304], ["Si", 0.5, 0.8333, 0.4304], ["Si", 0.5, 0.3333, 0.4304], ["Si", 0.6667, 0.6667, 0.4304], ["Si", 0.8333, 0.0, 0.4304], ["Si", 0.6667, 0.1667, 0.4304], ["Si", 0.8333, 0.5, 0.4304], ["Si", 0.0, 0.8333, 0.4304], ["Si", 0.0, 0.3333, 0.4304], ["C", 1.0, 0.5, 0.4168], ["C", 0.1667, 0.8333, 0.4168], ["C", 0.0, 0.0, 0.4168], ["C", 0.1667, 0.3333, 0.4168], ["C", 0.3333, 0.6667, 0.4168], ["C", 0.3333, 0.1667, 0.4168], ["C", 0.5, 0.5, 0.4168], ["C", 0.6667, 0.8333, 0.4168], ["C", 0.5, 1.0, 0.4168], ["C", 0.6667, 0.3333, 0.4168], ["C", 0.8333, 0.6667, 0.4168], ["C", 0.8333, 0.1667, 0.4168], ["Si", 1.0, 0.5, 0.3758], ["Si", 0.1667, 0.8333, 0.3758], ["Si", 0.0, 0.0, 0.3758], ["Si", 0.1667, 0.3333, 0.3758], ["Si", 0.3333, 0.6667, 0.3758], ["Si", 0.3333, 0.1667, 0.3758], ["Si", 0.5, 0.5, 0.3758], ["Si", 0.6667, 0.8333, 0.3758], ["Si", 0.5, 1.0, 0.3758], ["Si", 0.6667, 0.3333, 0.3758], ["Si", 0.8333, 0.6667, 0.3758], ["Si", 0.8333, 0.1667, 0.3758], ["C", 0.1667, 0.6667, 0.3621], ["C", 0.3333, 0.0, 0.3621], ["C", 0.1667, 0.1667, 0.3621], ["C", 0.3333, 0.5, 0.3621], ["C", 0.5, 0.8333, 0.3621], ["C", 0.5, 0.3333, 0.3621], ["C", 0.6667, 0.6667, 0.3621], ["C", 0.8333, 0.0, 0.3621], ["C", 0.6667, 0.1667, 0.3621], ["C", 0.8333, 0.5, 0.3621], ["C", 0.0, 0.8333, 0.3621], ["C", 0.0, 0.3333, 0.3621], ["H", 0.1667, 0.6667, 0.3389], ["H", 0.3333, 0.0, 0.3389], ["H", 0.1667, 0.1667, 0.3389], ["H", 0.3333, 0.5, 0.3389], ["H", 0.5, 0.8333, 0.3389], ["H", 0.5, 0.3333, 0.3389], ["H", 0.6667, 0.6667, 0.3389], ["H", 0.8333, 0.0, 0.3389], ["H", 0.6667, 0.1667, 0.3389], ["H", 0.8333, 0.5, 0.3389], ["H", 0.0, 0.8333, 0.3389], ["H", 0.0, 0.3333, 0.3389], ["Si", 0.0015, 0.5019, 0.0028], ["Si", 0.1722, 0.8383, 0.0001], ["Si", 0.9996, 0.9989, 0.0017], ["Si", 0.1606, 0.3286, 0.9988], ["Si", 0.3334, 0.6691, 0.0011], ["Si", 0.3334, 0.1684, 0.9994], ["Si", 0.5012, 0.499, 0.9989], ["Si", 0.6656, 0.8281, 0.9995], ["Si", 0.5032, 0.002, 0.9992], ["Si", 0.6687, 0.3346, 0.9976], ["Si", 0.8337, 0.6664, 0.001], ["Si", 0.8299, 0.1641, 0.9985], ["C", 0.1688, 0.6699, 0.0148], ["C", 0.3368, 0.0029, 0.0134], ["C", 0.166, 0.1658, 0.0138], ["C", 0.3323, 0.4988, 0.012], ["C", 0.5016, 0.834, 0.0132], ["C", 0.5018, 0.334, 0.0125], ["C", 0.6665, 0.6641, 0.0137], ["C", 0.8319, 0.9977, 0.0133], ["C", 0.6672, 0.1685, 0.0129], ["C", 0.8327, 0.5, 0.0136], ["C", 0.0016, 0.8337, 0.0138], ["C", 0.9975, 0.3319, 0.0137], ["Si", 0.1674, 0.6678, 0.0551], ["Si", 0.3342, 0.0006, 0.0543], ["Si", 0.1666, 0.1667, 0.0545], ["Si", 0.3329, 0.4994, 0.0539], ["Si", 0.5005, 0.8337, 0.0543], ["Si", 0.5007, 0.3334, 0.0539], ["Si", 0.6663, 0.6659, 0.0545], ["Si", 0.8328, 0.9996, 0.0543], ["Si", 0.6668, 0.1674, 0.0539], ["Si", 0.8321, 0.4993, 0.0546], ["Si", 0.0004, 0.8335, 0.0548], ["Si", 0.9993, 0.3324, 0.0544], ["C", 0.1667, 0.5, 0.0681], ["C", 0.3333, 0.8333, 0.0681], ["C", 0.1667, 1.0, 0.0681], ["C", 0.3333, 0.3333, 0.0681], ["C", 0.5, 0.6667, 0.0681], ["C", 0.5, 0.1667, 0.0681], ["C", 0.6667, 0.5, 0.0681], ["C", 0.8333, 0.8333, 0.0681], ["C", 0.6667, 1.0, 0.0681], ["C", 0.8333, 0.3333, 0.0681], ["C", 0.0, 0.6667, 0.0681], ["C", 0.0, 0.1667, 0.0681], ["Si", 0.1667, 0.5, 0.1092], ["Si", 0.3333, 0.8333, 0.1092], ["Si", 0.1667, 1.0, 0.1092], ["Si", 0.3333, 0.3333, 0.1092], ["Si", 0.5, 0.6667, 0.1092], ["Si", 0.5, 0.1667, 0.1092], ["Si", 0.6667, 0.5, 0.1092], ["Si", 0.8333, 0.8333, 0.1092], ["Si", 0.6667, 1.0, 0.1092], ["Si", 0.8333, 0.3333, 0.1092], ["Si", 0.0, 0.6667, 0.1092], ["Si", 0.0, 0.1667, 0.1092], ["C", 0.1667, 0.6667, 0.1228], ["C", 0.3333, 0.0, 0.1228], ["C", 0.1667, 0.1667, 0.1228], ["C", 0.3333, 0.5, 0.1228], ["C", 0.5, 0.8333, 0.1228], ["C", 0.5, 0.3333, 0.1228], ["C", 0.6667, 0.6667, 0.1228], ["C", 0.8333, 0.0, 0.1228], ["C", 0.6667, 0.1667, 0.1228], ["C", 0.8333, 0.5, 0.1228], ["C", 0.0, 0.8333, 0.1228], ["C", 0.0, 0.3333, 0.1228], ["Si", 0.1667, 0.6667, 0.1638], ["Si", 0.3333, 0.0, 0.1638], ["Si", 0.1667, 0.1667, 0.1638], ["Si", 0.3333, 0.5, 0.1638], ["Si", 0.5, 0.8333, 0.1638], ["Si", 0.5, 0.3333, 0.1638], ["Si", 0.6667, 0.6667, 0.1638], ["Si", 0.8333, 0.0, 0.1638], ["Si", 0.6667, 0.1667, 0.1638], ["Si", 0.8333, 0.5, 0.1638], ["Si", 0.0, 0.8333, 0.1638], ["Si", 0.0, 0.3333, 0.1638], ["C", 1.0, 0.5, 0.1773], ["C", 0.1667, 0.8333, 0.1773], ["C", 0.0, 0.0, 0.1773], ["C", 0.1667, 0.3333, 0.1773], ["C", 0.3333, 0.6667, 0.1773], ["C", 0.3333, 0.1667, 0.1773], ["C", 0.5, 0.5, 0.1773], ["C", 0.6667, 0.8333, 0.1773], ["C", 0.5, 1.0, 0.1773], ["C", 0.6667, 0.3333, 0.1773], ["C", 0.8333, 0.6667, 0.1773], ["C", 0.8333, 0.1667, 0.1773], ["Si", 1.0, 0.5, 0.2183], ["Si", 0.1667, 0.8333, 0.2183], ["Si", 0.0, 0.0, 0.2183], ["Si", 0.1667, 0.3333, 0.2183], ["Si", 0.3333, 0.6667, 0.2183], ["Si", 0.3333, 0.1667, 0.2183], ["Si", 0.5, 0.5, 0.2183], ["Si", 0.6667, 0.8333, 0.2183], ["Si", 0.5, 1.0, 0.2183], ["Si", 0.6667, 0.3333, 0.2183], ["Si", 0.8333, 0.6667, 0.2183], ["Si", 0.8333, 0.1667, 0.2183], ["C", 0.1667, 0.6667, 0.232], ["C", 0.3333, 0.0, 0.232], ["C", 0.1667, 0.1667, 0.232], ["C", 0.3333, 0.5, 0.232], ["C", 0.5, 0.8333, 0.232], ["C", 0.5, 0.3333, 0.232], ["C", 0.6667, 0.6667, 0.232], ["C", 0.8333, 0.0, 0.232], ["C", 0.6667, 0.1667, 0.232], ["C", 0.8333, 0.5, 0.232], ["C", 0.0, 0.8333, 0.232], ["C", 0.0, 0.3333, 0.232], ["H", 0.1667, 0.6667, 0.2552], ["H", 0.3333, 0.0, 0.2552], ["H", 0.1667, 0.1667, 0.2552], ["H", 0.3333, 0.5, 0.2552], ["H", 0.5, 0.8333, 0.2552], ["H", 0.5, 0.3333, 0.2552], ["H", 0.6667, 0.6667, 0.2552], ["H", 0.8333, 0.0, 0.2552], ["H", 0.6667, 0.1667, 0.2552], ["H", 0.8333, 0.5, 0.2552], ["H", 0.0, 0.8333, 0.2552], ["H", 0.0, 0.3333, 0.2552], ["La", 0.2681, 0.8554, 0.807], ["La", 0.7625, 0.3802, 0.6992], ["O", 0.6074, 0.63, 0.7987], ["O", 0.2824, 0.5155, 0.847], ["O", 0.3283, 0.6478, 0.6306], ["La", 0.2621, 0.652, 0.7312], ["O", 0.0707, 0.1068, 0.7533], ["O", 0.4952, 0.0994, 0.7947], ["O", 0.8347, 0.4869, 0.799], ["La", 0.6782, 0.5814, 0.9239], ["La", 0.6639, 0.9501, 0.9292], ["La", 0.3291, 0.5379, 0.7971], ["O", 0.4835, 0.8334, 0.8316], ["O", 0.8307, 0.888, 0.834], ["O", 0.3222, 0.1093, 0.7222], ["La", 0.4877, 0.643, 0.6691], ["O", 0.69, 0.3189, 0.7453], ["La", 0.9034, 0.8388, 0.6658], ["O", 0.0912, 0.9093, 0.7924], ["O", 0.2836, 0.8582, 0.7546], ["O", 0.4616, 0.5376, 0.8955], ["O", 0.3239, 0.1789, 0.6304], ["O", 0.9511, 0.2609, 0.8104], ["La", 0.0808, 0.1305, 0.8048], ["N", 0.0993, 0.7236, 0.8559], ["La", 0.4056, 0.0809, 0.9301], ["O", 0.9505, 0.1184, 0.9114], ["O", 0.1817, 0.4245, 0.7562], ["O", 0.3816, 0.7813, 0.6869], ["O", 0.8235, 0.6529, 0.6281], ["O", 0.8467, 0.6818, 0.9649], ["La", 0.867, 0.7234, 0.8031], ["O", 0.9971, 0.9896, 0.9639], ["La", 0.9789, 0.4647, 0.8377], ["O", 0.1022, 0.8281, 0.6886], ["Al", 0.6664, 0.3658, 0.8697], ["O", 0.5612, 0.1361, 0.691], ["O", 0.861, 0.1995, 0.6937], ["O", 0.4838, 0.0026, 0.6305], ["La", 0.311, 0.4881, 0.936], ["O", 0.6823, 0.541, 0.6787], ["La", 0.3287, 0.043, 0.6677], ["O", 0.6844, 0.346, 0.9617], ["O", 0.0456, 0.0716, 0.6922], ["La", 0.3112, 0.727, 0.8757], ["O", 0.3179, 0.6729, 0.965], ["Al", 0.0053, 0.8333, 0.9508], ["O", 0.6589, 0.8094, 0.9643], ["La", 0.931, 0.3792, 0.7647], ["O", 0.1652, 0.8369, 0.6306], ["O", 0.5107, 0.2716, 0.8927], ["O", 0.9884, 0.7973, 0.9132], ["O", 0.6672, 0.3452, 0.6302], ["La", 0.598, 0.7, 0.851], ["Al", 0.1639, 0.6749, 0.9497], ["La", 0.8424, 0.0097, 0.7302], ["O", 0.5066, 0.468, 0.7513], ["O", 0.1467, 0.6061, 0.7962], ["O", 0.3305, 0.1706, 0.9643], ["N", 0.1689, 0.8381, 0.9624], ["La", 0.8752, 0.3649, 0.9319], ["Al", 0.6076, 0.657, 0.7596], ["O", 0.7169, 0.798, 0.8951], ["O", 0.0013, 0.5216, 0.7192], ["O", 0.7144, 0.8564, 0.6902], ["O", 0.6631, 0.8259, 0.6309], ["La", 0.1502, 0.6598, 0.6627], ["O", 0.1467, 0.1262, 0.8536], ["Al", 0.6672, 0.4989, 0.6426], ["Al", 0.0065, 0.6592, 0.8924], ["N", 0.8205, 0.4979, 0.8923], ["O", 0.4853, 0.7191, 0.7531], ["La", 0.1089, 0.9124, 0.7373], ["N", 0.1431, 0.31, 0.962], ["La", 0.0501, 0.2428, 0.6632], ["O", 0.3271, 0.3141, 0.8069], ["O", 0.0023, 0.0172, 0.6302], ["Al", 0.9913, 0.1463, 0.9486], ["La", 0.5692, 0.361, 0.7926], ["O", 0.6026, 0.4536, 0.8446], ["O", 0.0024, 0.4844, 0.6305], ["La", 0.9607, 0.9549, 0.8796], ["La", 0.2783, 0.3057, 0.7291], ["O", 0.0147, 0.5219, 0.9673], ["N", 0.1262, 0.6022, 0.9129], ["O", 0.7446, 0.0961, 0.7646], ["O", 0.5039, 0.503, 0.9631], ["O", 0.7988, 0.7734, 0.7541], ["O", 0.463, 0.9225, 0.9034], ["La", 0.6844, 0.0757, 0.8163], ["La", 0.3542, 0.3351, 0.8616], ["O", 0.5138, 0.5028, 0.6288], ["O", 0.8421, 0.1674, 0.6299], ["O", 0.2628, 0.4464, 0.6889], ["O", 0.7247, 0.2651, 0.8483], ["La", 0.6583, 0.0193, 0.6633], ["La", 0.5161, 0.0663, 0.7424], ["N", 0.8315, 0.1533, 0.9615], ["O", 0.5103, 0.0039, 0.9637]]}, "definitions": "The barrier for holes is the channel's valence edge less the insulator's, and that for electrons is the insulator's conduction edge less the channel's. By our own rule, the glass's valence edge passes over one filled level for every 20 anions, which in oxides usually puts it 0.2 to 0.7 eV under the highest, and with nitrogen can put it further. Its conduction edge passes over up to as many empty levels that are spread over fewer than ten atoms.", "run_times": ["r²SCAN and HSE06 on the channel's crystal (8 atoms): 8 s on 16 vCPUs (Intel Xeon).", "melt, quench and vibrations of the glass with PET-MAD, 6 runs (97 atoms): 1,445 to 1,793 s each on 4 vCPUs (AMD EPYC).", "r²SCAN relaxation of the glass in the DFT code, 6 runs (97 atoms): 278 to 640 s each on 16 vCPUs (AMD EPYC, Intel Xeon).", "levels of the glass in the DFT code, once with HSE06 and twice with dielectric-dependent PBE0, 6 runs (97 atoms): 256 to 972 s each on 16 vCPUs (AMD EPYC, Intel Xeon).", "melt and quench of the insulator on the channel with PET-MAD, 10 runs (267 atoms): 594 to 1,360 s each on 16 vCPUs (AMD EPYC, Intel Xeon).", "r²SCAN relaxation of the stack in the DFT code, 10 runs (363 atoms): 257 to 464 s each on 16 vCPUs (AMD EPYC, Intel Xeon)."]}